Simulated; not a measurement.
{"formula": "Li3Ga(BO3)2", "space_group": "P-1", "property": "large polarons", "method": {"name": "r²SCAN, by Fröhlich's model and Feynman's solution of it, from the band masses, the Born charges and the vibrations at Γ", "program": "dft", "known_error": "In our tests on six simple semiconductors and halides, the electrons' coupling lay within 20% of the value that follows from measurements in five (listed by Devreese, arXiv:cond-mat/0004497) and was half of it in CuCl (whose measured phonon we took from memory), and holes, edges of d or f bands and compounds of Pb, Bi or Po weren't tested."}, "notes": ["Masses are in electron masses, at the polar phonons' energy from each band edge, and α is the Fröhlich coupling. The model leaves out short-range forces, which can trap a carrier whatever its α.", "Here k is in the reciprocal vectors of the cell that is given.", "The remaining notes are on the crystal's structure and ground state.", "The gap in r²SCAN is typically 20 to 30% too narrow, by our tests."], "caution": "Some of these results are doubtful; see the notes after them.", "structure": {"cell": {"a": 4.924, "b": 6.202, "c": 7.895, "alpha": 74.67, "beta": 90.84, "gamma": 90.46}, "sites": [["Li", "2i", 0.1761, 0.5335, 0.26], ["Li", "2i", 0.1659, 0.2425, 0.6085], ["Li", "2i", 0.3223, 0.4021, 0.9259], ["Ga", "2i", 0.3541, 0.0512, 0.2688], ["B", "2i", 0.1613, 0.8248, 0.9105], ["B", "2i", 0.3408, 0.6742, 0.5703], ["O", "2i", 0.1217, 0.1737, 0.0902], ["O", "2i", 0.2063, 0.5111, 0.6832], ["O", "2i", 0.2236, 0.7833, 0.4078], ["O", "2i", 0.2995, 0.6684, 0.0305], ["O", "2i", 0.2895, 0.9857, 0.778], ["O", "2i", 0.3894, 0.2661, 0.3985]], "relaxed_in": "r²SCAN", "starting_structure": "a calculated one from the Materials Project"}, "values": {"electron_frohlich_coupling": 2.34, "electron_polaron_binding_meV": 191, "electron_polaron_mass_m_e": 1.0, "hole_frohlich_coupling": 9.08, "hole_polaron_binding_meV": null, "hole_polaron_mass_m_e": null, "mean_longitudinal_polar_phonon_meV": 79}, "ground_state": {"method": "r²SCAN", "program": "dft", "energy_above_hull_meV_per_atom": 14, "magnetic_order": "none"}, "notes_on_the_results": {"notes": ["ε∞ is 2.67 and ε₀ is 6.28, and 1/ε∞ − 1/ε₀, as a mean over directions, is 0.214. The longitudinal polar modes that screen most lie between 31 and 178 meV. One mean stands for them only roughly.", "Electrons, at Γ: the conductivity mass is 0.63, and α uses ⟨√m⟩² = 0.64. Summed over the polar modes, α is 2.34, and with a mean phonon of 79 meV the length √(ħ/2mω) is 8.7 Å. The polaron is bound by 191 meV, and its mass is 1.0.", "Holes, at the zone-boundary point k = (0.5, −0.5, 0): the conductivity mass is 6.7, and α uses ⟨√m⟩² = 9.1. Summed over the polar modes, α is 9.08, and with a mean phonon of 77 meV the length √(ħ/2mω) is 2.3 Å. The polaron is bound by 896 meV, and its mass is 1800. With the band's anisotropy, the coupling is taken to add to the polaron's mass as α = 11.93 would in a round band. By direction and band, the masses run from about 2.9 to 34 or more, so one mass stands for them only roughly. The polaron's binding and mass count as no value, since so strongly coupled a carrier may well trap itself and hop, which a large polaron's model doesn't describe.", "The remaining notes are on the crystal's structure and ground state.", "The crystal's relaxation moved far from the starting structure."]}, "run_times": {"this_property": ["r²SCAN DFPT Γ-point phonons, permittivity and Born charges with their ground state (24 atoms, 48 k-points, further k-points of its own for the field's response): 70 s on 16 vCPUs (Intel Xeon).", "r²SCAN single point with band energies, 2 runs (24 atoms, 48 k-points, bands at 189 k-points): 16 to 19 s each on 16 vCPUs.", "Together these used 28 vCPU-minutes."]}}